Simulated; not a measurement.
{"fragment": "PF2", "formula": "PF2", "face": "IrAl(110)", "about": "Part of a network of reactions for the thermal atomic layer deposition of IrAl on itself. The slab was cut from the crystal at rev-vdW-DF2's lattice (a = 3.006 Å), and is 6.5 Å thick, with its lowest 50% of atoms held and Al and Ir outermost. In rev-vdW-DF2 it had the lowest surface energy, by only 1 to 3%, of 8 endings of 5 low-index faces that aren't polar, each in its smallest cell, at chemical potentials midway between those of the film's equilibria with its two neighbouring solids. In rev-vdW-DF2's tests of this slab with Cl, CO and an adatom, a finer k-mesh than the energies' moved an energy of adsorption by up to 0.04 eV (2.2%), a wider cell (where the site was the same) by 0.02 eV (1.0%), and more held layers by 0.08 eV (4.1%), where the percentages are of those energies' mean size.", "method": "Plane-wave PAW DFT. rev-vdW-DF2 made the structures and vibrations, from starts that learned potentials proposed, and r²SCAN+rVV10, optB88-vdW and RPBE are single points on those structures. optB88-vdW is close kin to rev-vdW-DF2, so their agreement shows little, and RPBE has no dispersion, so it binds large fragments too weakly. A star marks what is adsorbed. Each fragment is alone in its cell on a clean face, where a film that grows is crowded and rough. Energies are electronic, with no zero-point energy unless they say so. The slab is Al32Ir32, with its lowest 32 atoms held, in a cell of 1.02 nm² by 22.5 Å, with a dipole correction. Its k-mesh is 2×2 shifted for structures and 3×3 for energies, which are extrapolated from a Gaussian smearing of 0.2 eV. Each energy had a search for lower electronic states. rev-vdW-DF2's also tested for a magnet, and the other methods have spin only where it found one. Free molecules and solids were relaxed in rev-vdW-DF2 too, in cells and meshes of their own, and each method has one cutoff for them and the slab. Atoms count as bonded within 1.22 times the sum of their covalent radii plus 0.1 Å, and hollows of different stacking aren't told apart. Wavenumbers are with the slab held still, so by the reduced mass the stretch of a bond to one of its atoms is too low, by up to about half where that atom is much the lighter.", "search": "The learned potential PET-MAD relaxed 112 starts, which were made by docking it at random sites. It then tried 64 changes to the lowest. Another learned potential relaxed 144 more starts. DFT relaxed 2 of the proposed structures.", "known_errors": ["Against 9 binding energies of H, O and small molecules on Ru, Rh and Ir, derived from measurements, the mean absolute error was 0.33 eV (29% of the mean size) in rev-vdW-DF2, 0.49 (43%) in r²SCAN+rVV10, 0.33 (29%) in optB88-vdW and 0.29 (25%) in RPBE. In rev-vdW-DF2, all of them were too strong. RPBE's error is mostly that of NH₃ and two alkanes, which it binds too weakly or not at all. In rev-vdW-DF2, 7 differences between them of over 0.2 eV (0.61 on average) were 25% off, and 100% had the right sign. So rev-vdW-DF2 missed our pass mark (0.2 eV and 25%, with differences under 50% off and 85% right in sign). Trends between faces are barely tested. No measured case had a halogen, a precursor or a large ligand, or was on Mo or a compound.", "A random 75 early fragments were searched again, about three times as hard and from another seed. In rev-vdW-DF2 that found a state over 0.1 eV lower (3% of a mean formation energy) in 6 of them, by at most 0.8 eV. The larger ones among them had had about 50 to 65 starts on PET-MAD, where later ones have 112."], "first_starts_that_became_something_else_on_PET-MAD": {"PF* + F*": 10, "2 F* + P*": 1}, "formation_energy_eV": {"reaction": "2 HF(g) + PH3(g) → PF2* + 2.5 H2(g)", "rev-vdW-DF2": -2.87, "r²SCAN+rVV10": -3.25, "optB88-vdW": -2.84, "RPBE": -2.13, "range": "1.12 eV, 40% of their mean size (0.41 eV without RPBE)", "signs": "agree"}, "in_rev-vdW-DF2": {"bonded": "P to 2 Al and 2 Ir", "bonds_to_the_slab_Å": {"P2–Ir(s)": [2.25, 2.25], "P2–Al(s)": [2.88, 2.88]}, "own_bonds_Å": {"F1–P2": 1.6, "P2–F3": 1.6}, "bader_charge_e": -0.07, "bader_charges_e": {"F1": -0.8, "P2": 1.54, "F3": -0.8}, "work_function_eV": {"clean": 5.22, "with_it": 5.37}, "d_band_centre_of_the_bonded_atoms_when_clean_eV": -1.69, "largest_move_of_a_slab_atom_Å": 0.19, "wavenumbers_cm-1": "61 130 133 203 238 347 412 760 793", "poses_and_their_eV_above_it_on_the_structures_mesh": [["P to 2 Al and 2 Ir", 0.0], ["F to 1 Al (×2); P to 2 Al and 1 Ir", 0.84]], "structure_Å": "F1 0.00 0.00 2.73; P2 -0.96 0.68 1.64; F3 -1.92 1.36 2.73; Al(s) -2.82 1.99 -0.13; Al(s) 0.89 -0.63 -0.13; Ir(s) -1.80 -0.49 -0.09; Ir(s) -0.13 1.86 -0.09"}, "run_times": ["a search for a fragment's poses with the learned potential PET-MAD (67 atoms): 272 s on 16 vCPUs (AMD EPYC).", "relaxations with a learned potential, and not DFT (67 atoms): 19 s on one shared H100.", "rev-vdW-DF2 relaxation of a slab, 3 runs (64 to 67 atoms): 18 to 287 s each on 16 vCPUs (AMD EPYC, Intel Xeon).", "rev-vdW-DF2 single point on a slab, with a search for lower electronic states, 3 runs (64 to 67 atoms): 18 to 173 s each on 16 vCPUs (AMD EPYC).", "r²SCAN+rVV10 single point on a slab, with a search for lower electronic states, 2 runs (64 to 67 atoms): 67 to 194 s each on 16 vCPUs (AMD EPYC, Intel Xeon).", "optB88-vdW single point on a slab, with a search for lower electronic states, 2 runs (64 to 67 atoms): 24 to 43 s each on 16 vCPUs (AMD EPYC).", "RPBE single point on a slab, with a search for lower electronic states, 2 runs (64 to 67 atoms): 18 s each on 16 vCPUs (AMD EPYC).", "rev-vdW-DF2 force constants of an adsorbate by finite differences in the DFT code (67 atoms): 186 s on 16 vCPUs (Intel Xeon)."]}